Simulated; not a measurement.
{"formula": "C9H8N2O6", "space_group": "P-1", "property": "Bader charges", "method": {"name": "r²SCAN+rVV10, with Bader's analysis of the density", "program": "our DFT code", "known_error": "In our tests on over 100 crystals, our DFT code's and VASP's mean charges of an element differed by 0.01 e in the median, and by about 0.3 e at most, in perchlorates, where our DFT code's match a calculation with all the electrons."}, "notes": ["Sites are numbered by element in the order of the structure's list, and are given only where an element's atoms differ by 0.05 e or more.", "A Bader charge is not an oxidation state: in a salt it's usually smaller, and in an alloy it also counts how the atoms share the space.", "Our own script averages the atoms' charges, and gives any maximum of the density on a bond between two like atoms of a non-metal or metalloid to those atoms.", "The remaining notes are on the crystal's structure and ground state.", "In a crystal of molecules, the gap in r²SCAN+rVV10 was typically 35 to 45% narrower than by G₀W₀ in our tests."], "values": {"mean_charges_e": {"C": 0.5, "H": 0.29, "O": -0.98, "N": -0.46}, "charges_of_unlike_sites_e": {"C1": 0.47, "C2": 0.26, "C3": 0.02, "C4": 0.63, "C5": 0.01, "C6": 0.01, "C7": 1.67, "C8": 1.49, "C9": -0.04, "H1": 0.15, "H2": 0.5, "H3": 0.65, "H4": 0.06, "H5": 0.13, "H6": 0.07, "H7": 0.09, "H8": 0.66, "O1": -1.21, "O2": -0.5, "O3": -0.47, "O4": -1.25, "O5": -1.22, "O6": -1.24, "N1": -1.32, "N2": 0.39}, "mean_basin_volumes_Å3": {"C": 8.5, "H": 4.4, "O": 16.2, "N": 9.6}}, "structure": {"cell": {"a": 7.06, "b": 7.401, "c": 10.313, "alpha": 106.83, "beta": 99.74, "gamma": 109.37}, "sites": [["C", "2i", 0.038, 0.0103, 0.2166], ["C", "2i", 0.0571, 0.8335, 0.2298], ["C", "2i", 0.0516, 0.2716, 0.6964], ["C", "2i", 0.11, 0.9291, 0.7276], ["C", "2i", 0.1941, 0.2063, 0.6404], ["C", "2i", 0.2246, 0.0368, 0.6568], ["C", "2i", 0.3205, 0.3277, 0.5707], ["C", "2i", 0.3471, 0.1683, 0.1444], ["C", "2i", 0.4263, 0.298, 0.0621], ["H", "2i", 0.0321, 0.4075, 0.6886], ["H", "2i", 0.0738, 0.2113, 0.1139], ["H", "2i", 0.2825, 0.7856, 0.7536], ["H", "2i", 0.3182, 0.361, 0.0256], ["H", "2i", 0.3386, 0.9891, 0.6154], ["H", "2i", 0.4233, 0.5761, 0.872], ["H", "2i", 0.4578, 0.2037, 0.9721], ["H", "2i", 0.4681, 0.6512, 0.5235], ["O", "2i", 0.1353, 0.7676, 0.7494], ["O", "2i", 0.1368, 0.716, 0.023], ["O", "2i", 0.2631, 0.6485, 0.201], ["O", "2i", 0.3144, 0.493, 0.5722], ["O", "2i", 0.4387, 0.2479, 0.511], ["O", "2i", 0.455, 0.0975, 0.2037], ["N", "2i", 0.1465, 0.1292, 0.1491], ["N", "2i", 0.1644, 0.7289, 0.147]], "relaxed_in": "r²SCAN+rVV10", "starting_structure": "a measured one from the Crystallography Open Database"}, "ground_state": {"method": "r²SCAN+rVV10", "program": "our DFT code", "energy_above_hull_meV_per_atom": 308, "magnetic_order": "none"}, "notes_on_the_results": {"notes": ["The basins leave out 2% of the cell, where the density is under 0.001 electrons per bohr³.", "The remaining notes are on the crystal's structure and ground state.", "Its volume ends 7% smaller than in the measured structure from which it began. The calculation leaves out thermal and zero-point expansion."]}, "run_times": {"this_property": ["Our DFT code, r²SCAN+rVV10 single point with Bader charges (50 atoms, 100 k-points): 38 s on 16 vCPUs (AMD EPYC)."]}}